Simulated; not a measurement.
{"material": "amorphous Si₉₄La₆ oxynitride with 35% N", "nominal_atomic_percent": {"La": 2.24, "N": 21.92, "O": 40.72, "Si": 35.12}, "how_its_cells_were_made": "The learned potential PET-MAD-S 1.6 cooled 6 melts of about 101 atoms (starting temperature 3800 to 4100 K) at 85 to 90 K/ps, with its pressure corrected to DFT's, to 45% of their starting temperature, and then to 300 K in a few ps. VASP, in r²SCAN+rVV10 without spin, then relaxed each glass's atoms and volume at 0 K. Springs kept the hot anions from pairing. So fast a quench leaves more disorder than a real glass has, and the composition may really crystallise or unmix.", "cell": "Number 3 of 6. One cell's values scatter about the glass's.", "atoms_in_the_cell": {"La": 3, "N": 23, "O": 42, "Si": 36}, "structure": {"method": "A learned potential's quench, last relaxed in r²SCAN+rVV10 by our DFT code.", "cubic_cell_side_angstrom": 11.133, "positions_angstrom": {"La": [[4.34, 10.9, 5.7], [0.1, 1.23, 4.97], [2.21, 10.9, 10.95]], "N": [[8.53, 0.04, 4.39], [4.01, 9.33, 9.97], [4.33, 9.17, 7.27], [3.17, 6.88, 10.86], [1.23, 10.34, 2.22], [1.21, 2.05, 0.04], [3.19, 6.89, 8.39], [0.2, 2.98, 8.48], [9.92, 9.36, 8.94], [7.88, 4.79, 5.52], [2.98, 1.24, 2.11], [6.31, 6.75, 3.74], [6.88, 9.52, 2.65], [4.36, 4.48, 9.9], [6.9, 1.56, 10.28], [9.54, 2.34, 10.35], [10.42, 6.91, 10.3], [8.31, 2.89, 7.91], [5.4, 2.65, 1.11], [5.12, 5.57, 1.2], [6.79, 9.09, 8.98], [4.98, 8.06, 1.56], [10.17, 5.17, 8.18]], "O": [[1.38, 8.75, 9.55], [0.94, 2.98, 2.61], [2.23, 0.05, 4.63], [6.03, 4.46, 7.35], [2.78, 4.7, 4.9], [8.74, 0.31, 8.69], [5.96, 6.93, 10.22], [5.36, 2.42, 8.39], [8.47, 8.4, 4.59], [8.15, 6.81, 8.63], [1.63, 5.0, 9.62], [9.54, 10.27, 2.1], [0.23, 0.48, 9.47], [0.55, 5.62, 2.76], [8.57, 4.94, 10.33], [7.6, 0.9, 1.81], [5.79, 6.99, 7.57], [5.41, 1.5, 3.48], [7.92, 3.35, 1.11], [10.07, 3.54, 6.04], [1.49, 7.12, 4.67], [10.4, 4.21, 0.99], [1.3, 4.96, 6.92], [8.36, 9.8, 6.88], [10.84, 0.09, 6.88], [6.76, 2.39, 5.67], [10.85, 8.11, 2.91], [6.39, 9.4, 5.17], [9.83, 3.89, 3.58], [5.48, 0.08, 8.4], [5.55, 4.18, 4.21], [4.0, 10.03, 3.2], [10.17, 6.16, 4.78], [3.57, 6.48, 3.26], [4.2, 2.15, 5.62], [5.15, 11.06, 1.27], [3.05, 3.78, 1.14], [1.57, 2.55, 5.89], [3.98, 1.16, 10.31], [3.47, 3.99, 7.43], [3.94, 6.92, 5.73], [11.06, 9.26, 0.34]], "Si": [[6.69, 7.38, 8.86], [9.13, 3.76, 0.13], [4.81, 7.01, 0.2], [10.44, 10.88, 8.36], [2.34, 3.88, 6.24], [4.97, 6.62, 2.53], [4.54, 4.08, 0.55], [6.6, 5.33, 4.59], [9.88, 3.56, 7.7], [3.1, 5.67, 9.64], [0.11, 2.09, 9.96], [10.91, 8.42, 10.07], [8.29, 9.69, 8.48], [9.54, 4.69, 4.99], [0.68, 4.68, 8.38], [0.17, 6.83, 3.77], [8.08, 9.89, 5.33], [4.26, 7.5, 7.2], [2.9, 8.1, 9.63], [5.33, 1.27, 9.51], [7.22, 3.54, 6.72], [10.96, 9.47, 1.96], [8.28, 1.81, 9.31], [5.42, 2.57, 4.73], [9.38, 6.05, 9.42], [6.98, 8.37, 3.95], [2.01, 2.54, 1.41], [5.09, 9.67, 8.71], [4.68, 1.37, 1.98], [7.01, 2.05, 0.82], [8.16, 10.81, 2.77], [4.79, 3.89, 8.32], [11.0, 4.19, 2.47], [5.26, 9.66, 2.09], [2.51, 10.91, 3.06], [2.88, 6.29, 4.69]]}}, "density": {"method": "The volume that VASP's r²SCAN+rVV10 gave after the learned potential's quench.", "known_error": "It was 4% from the measured density (root mean square) in 45 oxide glasses and dense films.", "g_per_cm3": 2.91}, "thermal_conductivity": {"method": "Calculated by the harmonic theory of Allen and Feldman, in r²SCAN+rVV10 without spin, by our plane-wave PAW DFT code. That relaxed the cell's atoms again at its volume, to 0.003 eV/Å, and found its force constants by perturbation theory, at 500 eV and Γ. They were interpolated to 4×4×4 wavevectors, with the long-ranged forces of the Born charges. A mode's diffusivity sums its couplings to the others by the heat flux, and we gave that sum's delta function a Gaussian's standard deviation of 1.5 meV, which is four spacings of the lower half of the modes. The modes have Bose–Einstein statistics, and the structure is frozen at every temperature. Anharmonicity, the long free paths of sound waves, any electrons' heat and a film's interfaces are left out.", "known_error": "It usually reads low, and it failed its check on films. For about 55 bulk oxide glasses at room temperature, it gave a median 0.8 of the measured value, and 0.65 to 1.1 for eight in ten. About a quarter of those were measured as diffusivities, which we multiplied by our own heat capacities. For 19 oxide and nitride films the median was 0.8 too, but that range was 0.5 to 1.6, and it predicted the changes between one laboratory's films no better than assuming none. In–Zn and In–Ga–Zn oxides read 0.45 to 0.75, and no oxide of Hf or Zr could be checked. Other temperatures are nearly unchecked, and the cold values can be much lower still, as Si₃N₄'s was at 100 K.", "at_300_k_w_per_m_k": 0.95, "along_x_y_and_z_at_300_k_w_per_m_k": [1.02, 0.92, 0.907], "by_temperature_w_per_m_k": {"100 K": 0.411, "150 K": 0.61, "200 K": 0.758, "250 K": 0.867, "300 K": 0.95, "400 K": 1.06, "500 K": 1.13, "600 K": 1.18}}, "dielectric_response": {"method": "Perturbation theory in r²SCAN+rVV10 by our DFT code, on a shifted 2×2×2 mesh, with the ions' part from the harmonic modes at Γ. One soft mode can dominate that part in a cell.", "known_error": "These weren't themselves checked against measurements. In 356 oxide cells both constants were a median 2% above those of a method in VASP, whose static constant erred by about 25% against measured oxides. That one was 1.6 to 1.8 times too high for five of nine films with much La or Zr, and only 0.4 to 0.6 of the four highest measured constants, those of Nb₂O₅, SrTa₂O₆, LaLuO₃ and a bismuth borate.", "electronic_dielectric_constant": 2.96, "static_dielectric_constant": 6.75, "mean_born_charges_e": {"La": 3.93, "N": -2.18, "O": -1.85, "Si": 3.23}}, "run_times": ["r²SCAN+rVV10 relaxation, perturbation theory with a field and Allen–Feldman sums in our DFT code (104 atoms): 441 s on 16 vCPUs (AMD EPYC)."]}